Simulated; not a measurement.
{"formula": "Ba2HCl3", "space_group": "Ibam", "property": "band gap", "method": {"name": "HSE06, without phonons or spin–orbit coupling, but for the values that name the coupling", "program": "dft"}, "notes": ["HSE06's band edges were sought on its k-mesh, at points where the ground state's bands lie at or near their edges, and where its own levels pointed to a narrower gap. So a place that symmetry doesn't fix is usually taken from those bands, and is only rough.", "Coordinates of k are in the reciprocal axes of the conventional cell."], "structure": {"cell": {"a": 6.624, "b": 15.077, "c": 6.449}, "sites": [["Ba", "8j", 0.2166, 0.1138, 0], ["H", "4a", 0, 0, 0.25], ["Cl", "4b", 0.5, 0, 0.25], ["Cl", "8j", 0.2354, 0.8205, 0]], "relaxed_in": "r²SCAN+rVV10", "starting_structure": "a calculated one from the Alexandria database"}, "values": {"band_gap_eV": 5.23, "gap_type": "indirect", "valence_top_at": "zone-boundary point k = (0.5, 0.5, 0)", "conduction_bottom_at": "near k = (0, 0.17, 0)", "least_direct_gap_eV": 5.42, "least_direct_gap_at": "near k = (0, 0.17, 0)", "band_gap_with_spin_orbit_eV": 5.23}, "ground_state": {"method": "r²SCAN+rVV10", "program": "dft", "energy_above_hull_meV_per_atom": 58, "band_gap_eV": 4.47, "magnetic_order": "none"}, "notes_on_the_results": {"notes": ["Spin–orbit coupling doesn't change the gap in r²SCAN on this structure, and so is taken not to change HSE06's."], "on_the_method": {"known_error": "In our tests on ten ionic halides to which it gave 4 to 6 eV, HSE06 was 1.1 to 2.6 eV narrower than the measured band gap."}}, "run_times": {"this_property": ["HSE06 single point with band energies (12 atoms, 16 k-points, bands at 6 k-points): 20 s on 16 vCPUs (Intel Xeon).", "r²SCAN single point, 2 runs (12 atoms): 11 s (32 k-points) and 16 s (120 k-points) on 4 vCPUs (Intel Xeon).", "r²SCAN single point with band energies, 2 runs (12 atoms, 32 k-points): 16 s (bands at 10 k-points) and 30 s (bands at 48 k-points) on 4 vCPUs (Intel Xeon).", "r²SCAN+SOC single point with band energies (12 atoms, 32 k-points, with a search for the band edges over many further k-points): 24 s on 16 vCPUs (Intel Xeon).", "Together these used 17 vCPU-minutes.", "Of these, the runs added for a study of the band edges with spin–orbit coupling (methods run: r²SCAN, r²SCAN+SOC) used 11 vCPU-minutes.", "A calculation may also rest on runs that weren't added for it."]}}